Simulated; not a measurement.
{"formula": "ThMgZn", "space_group": "P-62m", "property": "electric field gradients and quadrupole couplings", "method": {"name": "r²SCAN", "program": "dft", "known_error": "In our tests on 74 crystals, 83 quadrupole couplings of various elements lay typically 10% from the measured ones, and within 25% four times in five, though small ones can be far off."}, "notes": ["The gradients are for atoms at rest. Vzz is the tensor's principal value of largest size. A coupling is the size of eQVzz/h, for the isotope's tabulated quadrupole moment Q (Stone, IAEA, INDC(NDS)-0833, 2021). A site's number counts its element's sites in the structure's order.", "Spin–orbit coupling is left out, which can move the gradients at and beside Th. In our tests it moved some heavy elements' by next to nothing, and Bi's in Bi₂Se₃ by over half.", "We haven't compared a gradient at Th with measurement, so the known error doesn't cover it."], "caution": "Some of these results are doubtful; see the notes after them.", "values": {"sites": {"Th": {"Vzz_1e21_V_per_m2": 25.0, "asymmetry": 0.05, "isotope": "229Th", "quadrupole_coupling_size_MHz": 1877, "highest_NQR_line_MHz": 563}, "Mg": {"Vzz_1e21_V_per_m2": -0.38, "asymmetry": 0.64, "isotope": "25Mg", "quadrupole_coupling_size_MHz": 1.82, "highest_NQR_line_MHz": 0.51}, "Zn1": {"Vzz_1e21_V_per_m2": -2.29, "asymmetry": 0.0, "Vzz_axis": "along c", "isotope": "67Zn", "quadrupole_coupling_size_MHz": 6.75, "highest_NQR_line_MHz": 2.02}, "Zn2": {"Vzz_1e21_V_per_m2": -1.61, "asymmetry": 0.0, "Vzz_axis": "along c", "isotope": "67Zn", "quadrupole_coupling_size_MHz": 4.76, "highest_NQR_line_MHz": 1.43}}}, "structure": {"cell": {"a": 7.347, "c": 4.569}, "sites": [["Th", "3f", 0.4248, 0, 0], ["Mg", "3g", 0.7608, 0, 0.5], ["Zn", "1a", 0, 0, 0], ["Zn", "2d", "1/3", "2/3", 0.5]], "relaxed_in": "r²SCAN", "starting_structure": "a calculated one from the Open Quantum Materials Database"}, "ground_state": {"method": "r²SCAN", "program": "dft", "energy_above_hull_meV_per_atom": 0, "magnetic_order": "none"}, "notes_on_the_results": {"notes": ["At Th and Mg, a coarser mesh of k-points may change the gradient by up to a quarter, or by 0.04 × 10²¹ V/m² where it is small."]}, "run_times": {"this_property": ["r²SCAN single point with electric field gradients (9 atoms, 2,178 k-points): 38 s on 16 vCPUs (Intel Xeon).", "r²SCAN single point with electric field gradients (9 atoms, 1,134 k-points): 56 s on 4 vCPUs (Intel Xeon).", "Together these used 14 vCPU-minutes."]}}